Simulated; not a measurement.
{"formula": "NaBiWMoO8", "space_group": "I-4", "property": "band gap", "method": {"name": "HSE06, without phonons or spin–orbit coupling, but for the values that name the coupling", "program": "dft", "known_error": "In our tests on 25 oxides of early transition metals to which it gave 2 to 4 eV, HSE06 missed the measured gap, mostly an edge of absorption, by 0.4 eV on average, and was usually too wide."}, "notes": ["HSE06's band edges were sought on its k-mesh, at points where the ground state's bands lie at or near their edges, and where its own levels pointed to a narrower gap. So a place that symmetry doesn't fix is usually taken from those bands, and is only rough.", "The change that spin–orbit coupling makes to the gap is from HSE06 made self-consistent with it.", "Coordinates of k are in the reciprocal axes of the conventional cell."], "values": {"band_gap_eV": 3.74, "gap_type": "indirect", "valence_top_at": "zone-boundary point k = (0.5, 0.5, 0.5)", "conduction_bottom_at": "near k = (0.5, 0.03, 0)", "least_direct_gap_eV": 4.28, "least_direct_gap_at": "near k = (0.14, 0.5, 0.45)", "band_gap_with_spin_orbit_eV": 3.35, "least_direct_gap_with_spin_orbit_eV": 3.88}, "measured": ["Measured on NaBiMoWO8 (alloy, I41/a): band gap 3.24 eV (optical absorption)."], "structure": {"cell": {"a": 5.268, "c": 11.432}, "sites": [["Na", "2a", 0, 0, 0], ["Bi", "2c", 0, 0.5, 0.25], ["W", "2b", 0, 0, 0.5], ["Mo", "2d", 0, 0.5, 0.75], ["O", "8g", 0.148, 0.2399, 0.4128], ["O", "8g", 0.1559, 0.7392, 0.833]], "relaxed_in": "r²SCAN", "starting_structure": "a calculated one from the Open Quantum Materials Database"}, "ground_state": {"method": "r²SCAN", "program": "dft", "energy_above_hull_meV_per_atom": 0, "band_gap_eV": 2.96, "band_gap_with_spin_orbit_eV": 2.63, "magnetic_order": "none"}, "run_times": {"this_property": ["HSE06 single point with band energies, 2 runs (12 atoms): 19 s (32 k-points, bands at 4 k-points) and 21 s (75 k-points, bands at 5 k-points) on 16 vCPUs (Intel Xeon).", "HSE06+SOC single point with band energies (12 atoms, 32 k-points, bands at 4 k-points): 3.1 min on 16 vCPUs (Intel Xeon).", "Together these used 61 vCPU-minutes."]}}